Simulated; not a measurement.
{"material": "amorphous SiO₂/largely crystalline HfO₂ with an oxide layer of Ho, at 3.6×10¹⁴ cations/cm²", "family": "thinner and thicker dipole layers between amorphous silica and largely crystalline hafnia", "design": {"dopant": "Ho", "codopant": null, "share": 50, "cations": 4}, "added_cations_1e14_per_cm2": {"Ho": 3.63}, "method": "Learned potentials made this structure. NEP89 quenched the two films, and PET-MAD relaxed them, and then, with every mass set to 25 u, melted the middle of the stack at 5000 K, held it at 3200 K for 4.5 ps, cooled it to 1400 K in 9 ps and then to 100 K, and relaxed it. r²SCAN in our DFT code at 500 eV (PAW, Γ point, dipole correction) then relaxed it for up to 12 steps, towards 0.12 eV/Å. Atoms tagged 0 stayed where the potentials put them, and those tagged 2 moved as one body. The undoped stacks' and crystalline oxides' values were calculated beforehand in our DFT code, with the same PAW files. A threshold shift is the vacuum step of a blank, which is the same stack with a layer of HfO₂, less this stack's. The learned potential is poor for open 4f shells, so it melted Y in place of Ho, and only the DFT relaxation tells the two apart. There Ho is trivalent, with its 4f electrons held in the core, so their levels are left out of the gap. The blank's layer has as many cations as this one. What HSE06 adds to the blank is taken from a blank with eight. No cell was tested for whether bonds still join the silica to the hafnia.", "check_against_measurements": "At this dose the method failed its check. With La, Al and Y, mean shifts from the blank were 0.165 V off, where predicting no shift gives 0.166, though the three came out in the measured order. From the stack with no layer, which wasn't the check's zero, they were 0.05 V off. The measured values were interpolated or scaled from other doses, and the other elements and quantities are unchecked at this one. No measured shift was compared for Ho.", "limits": "There is no silicon channel, gate metal or fixed charge, and the layer was put at the interface by hand. The potentials have no explicit long-range electrostatics. PET-MAD's energies favour large dipoles more than r²SCAN's do, so it probably exaggerates differences between layers. The slab's free faces can set its gap. The melt's height is fixed by an assumed volume for each oxide, which the added thickness mostly repeats.", "note": "This is one small glass. Its step scatters from glass to glass by 0.6 to 1.2 V, depending on the layer, so only the mean of many is a prediction. A state's shares are as our DFT code divides it among the atoms, and another division would give other shares.", "caution": "Some of these results are doubtful; see the notes after them.", "zero_of_the_shifts": "The blank only adds HfO₂ to HfO₂, which should shift nothing, yet its vacuum step lies 0.21 ± 0.05 V from that of the stack with no layer, for an unknown cause. So the zero of these shifts is unsure by about that much, and those from the blank were mostly more negative than the measured ones. This layer's mean shift is negative from the blank and positive from the stack with no layer, so the calculation doesn't show which way it moves a threshold.", "threshold_shift_of_all_cells_V": {"mean": -0.063, "standard_error": 0.062, "cells": 128, "mean_from_the_stack_with_no_layer": 0.15}, "r2SCAN": {"vacuum_step_hafnia_less_silica_eV": -1.431, "slab_gap_eV": 4.342, "highest_filled_state_shares": {"Si": 0.0, "O": 0.92, "Hf": 0.05, "Ho": 0.02}, "lowest_empty_state_shares": {"Si": 0.0, "O": 0.44, "Hf": 0.52, "Ho": 0.03}, "threshold_shift_V": -0.225, "largest_force_left_eV_per_angstrom": 0.246, "dopants": {"Ho": {"effective_coordination_number": 4.31, "oxygen_bond_angstrom": 2.186, "share_of_its_oxygens_on_Si": 0.6, "share_of_its_oxygens_on_Hf": 0.47}}, "Si_O_Si_bridges": 44, "oxygens_on_one_Si": 8, "O_O_bonds": 0}, "structure_from_the_learned_potentials": {"cell_angstrom": [10.5, 10.5, 28.0], "elements": "Si O O Si O O Si O O O O O O O O O O O Si Si O Si O O O O Si Si O O Si O O Si Si O Si O Si Si O O O O Si Si O O O O O O O Si Si O O O Si Si Si O O Si O O O Si O O O Si O O O O Hf O O O O Hf O O O O Hf O O O O O O Hf O Hf O O Hf O O O O Hf Hf Hf Hf Hf O Hf Hf Hf Hf O Hf Hf Hf O Hf O O O O Hf O Hf O O O O O O O O O O Hf O O Hf O Hf O O Ho O O O Ho Ho O Ho O O", "tags": "0010011010001101100100001001101110110010011110000110110111001001011101011112112111121122221212222122122211212111212211221112211122121222112221121111111111", "positions_angstrom": [[9.808, 4.388, 6.2], [6.827, 3.411, 7.993], [10.267, 3.663, 15.064], [0.954, 9.727, 6.647], [6.502, 7.398, 5.651], [5.045, 6.688, 10.0], [2.99, 4.515, 9.435], [2.878, 5.903, 8.556], [8.707, 7.922, 9.908], [0.759, 0.532, 5.661], [5.803, 4.938, 6.203], [9.678, 7.114, 7.655], [6.15, 4.312, 10.453], [4.7, 0.149, 11.407], [9.866, 4.404, 7.814], [3.196, 8.362, 9.58], [9.465, 1.562, 12.289], [4.779, 7.23, 7.488], [6.358, 0.833, 6.635], [8.819, 0.367, 11.362], [8.28, 4.0, 5.805], [10.03, 7.358, 6.092], [0.396, 3.266, 5.707], [7.738, 0.859, 7.534], [6.008, 1.858, 9.951], [0.888, 8.255, 5.966], [6.811, 3.658, 6.397], [9.842, 8.091, 11.071], [2.144, 10.046, 11.412], [4.859, 0.7, 7.351], [10.439, 4.192, 9.28], [2.956, 7.799, 12.337], [8.868, 4.234, 12.291], [3.263, 0.778, 7.785], [5.794, 3.306, 9.25], [3.22, 4.726, 10.992], [3.914, 7.117, 8.831], [10.159, 9.804, 7.669], [5.913, 1.221, 11.455], [6.037, 6.415, 6.846], [4.265, 3.652, 8.812], [2.407, 3.777, 14.857], [7.263, 0.355, 11.729], [1.514, 3.929, 9.145], [5.769, 5.758, 11.102], [0.844, 1.93, 6.512], [7.196, 6.24, 8.005], [6.655, 10.052, 5.654], [10.175, 5.834, 5.525], [2.953, 2.02, 11.835], [9.71, 5.425, 10.106], [2.39, 1.992, 7.075], [0.861, 7.988, 10.58], [3.222, 0.727, 10.986], [7.415, 8.677, 6.048], [9.631, 9.525, 11.852], [10.024, 2.982, 10.293], [3.145, 0.92, 9.381], [9.21, 0.554, 8.181], [8.287, 7.394, 8.423], [10.007, 3.041, 11.896], [6.299, 2.237, 5.79], [8.869, 8.301, 5.404], [2.374, 8.442, 11.0], [10.222, 1.77, 7.712], [9.617, 6.912, 12.18], [7.946, 5.434, 16.814], [8.842, 5.68, 11.462], [7.6, 8.695, 7.691], [9.055, 0.476, 9.78], [2.43, 9.941, 7.315], [1.026, 3.014, 14.339], [4.4, 10.398, 16.904], [7.331, 6.208, 11.398], [6.378, 7.836, 18.036], [6.133, 9.012, 22.585], [0.884, 1.409, 18.347], [4.261, 5.013, 17.101], [2.635, 9.014, 22.587], [7.617, 10.255, 16.859], [9.551, 1.53, 17.021], [7.818, 1.281, 18.395], [7.654, 3.168, 15.619], [4.38, 6.609, 20.582], [1.102, 5.788, 16.753], [2.451, 7.888, 18.423], [4.378, 2.611, 22.159], [9.631, 6.573, 22.544], [0.882, 9.334, 20.773], [2.632, 3.76, 22.596], [0.601, 3.355, 17.825], [6.129, 1.318, 22.529], [9.606, 7.94, 17.84], [2.632, 10.449, 21.053], [0.874, 1.363, 20.574], [6.134, 10.449, 21.057], [4.378, 1.358, 20.573], [9.883, 9.359, 14.942], [9.633, 10.453, 21.06], [9.633, 9.016, 22.591], [5.857, 8.614, 14.714], [4.383, 9.332, 20.768], [7.882, 1.362, 20.577], [4.383, 7.865, 22.163], [2.359, 4.242, 17.014], [2.748, 9.254, 16.999], [0.879, 2.611, 22.164], [4.335, 6.561, 18.371], [6.126, 3.76, 22.586], [9.589, 9.78, 16.764], [7.942, 6.598, 18.42], [9.307, 3.682, 16.818], [7.884, 7.865, 22.164], [5.708, 2.369, 17.57], [6.13, 5.2, 21.062], [2.63, 5.2, 21.069], [0.766, 6.702, 18.435], [1.208, 1.434, 14.413], [0.882, 7.867, 22.168], [9.63, 1.321, 22.534], [1.046, 10.356, 16.976], [2.619, 0.123, 18.928], [2.527, 8.91, 15.012], [9.632, 5.203, 21.07], [7.885, 6.611, 20.581], [4.373, 1.25, 18.471], [9.613, 0.226, 18.989], [5.444, 4.37, 14.968], [7.882, 4.085, 20.776], [7.886, 9.334, 20.771], [4.244, 7.724, 16.64], [2.632, 6.572, 22.54], [2.827, 2.404, 17.825], [2.628, 1.318, 22.524], [0.881, 4.087, 20.781], [6.135, 6.57, 22.534], [5.955, 9.136, 16.568], [7.966, 3.216, 18.271], [4.377, 4.082, 20.771], [7.88, 2.614, 22.163], [9.629, 3.762, 22.596], [6.228, 4.134, 16.847], [2.571, 5.377, 18.92], [0.878, 6.614, 20.586], [3.709, 3.738, 12.824], [6.123, 0.209, 19.004], [5.174, 5.6, 12.608], [9.653, 5.505, 18.961], [4.154, 7.526, 14.199], [1.034, 9.954, 13.793], [5.715, 2.386, 12.585], [6.98, 3.776, 13.732], [6.126, 5.421, 18.856], [0.826, 3.444, 12.721]]}, "structure_after_r2SCAN": {"cell_angstrom": [10.5, 10.5, 28.0], "elements": "Si O O Si O O Si O O O O O O O O O O O Si Si O Si O O O O Si Si O O Si O O Si Si O Si O Si Si O O O O Si Si O O O O O O O Si Si O O O Si Si Si O O Si O O O Si O O O Si O O O O Hf O O O O Hf O O O O Hf O O O O O O Hf O Hf O O Hf O O O O Hf Hf Hf Hf Hf O Hf Hf Hf Hf O Hf Hf Hf O Hf O O O O Hf O Hf O O O O O O O O O O Hf O O Hf O Hf O O Ho O O O Ho Ho O Ho O O", "tags": "0010011010001101100100001001101110110010011110000110110111001001011101011112112111121122221212222122122211212111212211221112211122121222112221121111111111", "positions_angstrom": [[9.808, 4.388, 6.2], [6.827, 3.411, 7.993], [10.08, 3.129, 14.725], [0.954, 9.727, 6.647], [6.502, 7.398, 5.651], [5.023, 6.68, 9.994], [2.997, 4.513, 9.47], [2.878, 5.903, 8.556], [8.626, 7.925, 9.91], [0.759, 0.532, 5.661], [5.803, 4.938, 6.203], [9.678, 7.114, 7.655], [6.08, 4.233, 10.527], [4.587, -0.022, 11.228], [9.866, 4.404, 7.814], [3.158, 8.386, 9.476], [8.99, 1.608, 12.182], [4.779, 7.23, 7.488], [6.358, 0.833, 6.635], [8.686, 0.247, 11.291], [8.28, 4.0, 5.805], [10.03, 7.358, 6.092], [0.396, 3.266, 5.707], [7.738, 0.859, 7.534], [5.99, 1.774, 9.858], [0.888, 8.255, 5.966], [6.811, 3.658, 6.397], [9.787, 8.065, 11.026], [1.998, 10.053, 11.254], [4.859, 0.7, 7.351], [10.411, 4.191, 9.277], [2.793, 7.814, 12.177], [8.812, 4.215, 12.241], [3.263, 0.778, 7.785], [5.781, 3.272, 9.253], [3.308, 4.645, 11.02], [3.914, 7.117, 8.831], [10.159, 9.804, 7.669], [5.858, 0.971, 11.277], [6.037, 6.415, 6.846], [4.265, 3.652, 8.812], [2.282, 3.385, 14.58], [7.127, -0.039, 11.482], [1.488, 3.942, 9.252], [5.703, 5.728, 11.112], [0.844, 1.93, 6.512], [7.196, 6.24, 8.005], [6.655, 10.052, 5.654], [10.175, 5.834, 5.525], [3.027, 1.951, 11.867], [9.701, 5.42, 10.118], [2.39, 1.992, 7.075], [0.764, 7.968, 10.434], [3.14, 0.695, 10.942], [7.415, 8.677, 6.048], [9.63, 9.51, 11.813], [9.829, 2.939, 10.141], [3.091, 0.989, 9.356], [9.21, 0.554, 8.181], [8.287, 7.394, 8.423], [9.811, 2.958, 11.73], [6.299, 2.237, 5.79], [8.869, 8.301, 5.404], [2.265, 8.465, 10.834], [10.222, 1.77, 7.712], [9.572, 6.907, 12.15], [7.804, 4.979, 16.411], [8.781, 5.671, 11.447], [7.6, 8.695, 7.691], [9.068, 0.434, 9.762], [2.43, 9.941, 7.315], [0.93, 2.607, 14.009], [4.207, 9.991, 16.501], [7.275, 6.18, 11.346], [6.219, 7.335, 17.719], [5.939, 8.474, 22.181], [0.687, 0.86, 17.992], [4.12, 4.538, 16.665], [2.441, 8.477, 22.183], [7.495, 9.86, 16.472], [9.458, 1.071, 16.744], [7.653, 0.881, 17.979], [7.587, 2.524, 15.539], [4.185, 6.071, 20.178], [0.702, 5.076, 16.438], [2.24, 7.326, 17.999], [4.184, 2.073, 21.755], [9.437, 6.035, 22.14], [0.687, 8.796, 20.37], [2.437, 3.222, 22.192], [0.51, 2.826, 17.621], [5.935, 0.78, 22.126], [9.429, 7.407, 17.47], [2.438, 9.911, 20.649], [0.68, 0.825, 20.17], [5.939, 9.912, 20.653], [4.183, 0.821, 20.169], [9.738, 8.884, 14.613], [9.439, 9.915, 20.656], [9.439, 8.479, 22.187], [5.75, 8.401, 14.472], [4.188, 8.794, 20.364], [7.688, 0.824, 20.173], [4.189, 7.327, 21.759], [2.218, 3.714, 16.716], [2.593, 8.788, 16.694], [0.685, 2.073, 21.76], [4.202, 6.06, 17.955], [5.932, 3.222, 22.182], [9.423, 9.276, 16.428], [7.774, 6.12, 18.04], [9.302, 3.338, 16.605], [7.69, 7.328, 21.76], [5.656, 1.905, 17.38], [5.936, 4.662, 20.658], [2.436, 4.663, 20.665], [0.565, 6.17, 18.047], [1.114, 1.028, 14.065], [0.688, 7.329, 21.764], [9.435, 0.783, 22.13], [0.873, 9.845, 16.588], [2.46, -0.403, 18.543], [2.356, 8.428, 14.763], [9.437, 4.665, 20.666], [7.691, 6.073, 20.177], [4.215, 0.766, 18.088], [9.44, -0.343, 18.602], [5.536, 3.82, 14.587], [7.688, 3.547, 20.372], [7.692, 8.796, 20.367], [4.137, 7.31, 16.324], [2.438, 6.034, 22.136], [2.7, 1.859, 17.329], [2.433, 0.78, 22.12], [0.687, 3.549, 20.378], [5.941, 6.032, 22.13], [5.812, 8.775, 16.348], [7.927, 2.813, 17.99], [4.183, 3.544, 20.367], [7.686, 2.076, 21.759], [9.435, 3.224, 22.192], [6.149, 3.651, 16.54], [2.41, 4.854, 18.508], [0.683, 6.076, 20.182], [3.95, 3.573, 12.846], [5.933, -0.373, 18.559], [5.052, 5.703, 12.595], [9.46, 4.957, 18.558], [4.101, 7.298, 13.88], [0.95, 9.525, 13.588], [5.79, 2.064, 12.469], [7.271, 3.115, 13.623], [5.962, 4.897, 18.447], [0.715, 3.123, 12.444]]}, "notes_on_the_results": {"known_limit": "Where our DFT code holds a lanthanide's 4f shell in the core, it uses pslibrary's PAW files with an added f projector. That projector was set by agreement with VASP, so a repeat in VASP isn't wholly independent. "}, "run_times": ["melt and quench of 2 cells with the learned potential PET-MAD, 64 runs (154 atoms): 1,901 to 5,498 s each on 4 vCPUs (AMD EPYC, Intel Xeon).", "r²SCAN relaxation in our DFT code, 128 runs (154 atoms): 103 to 530 s each on 16 vCPUs (AMD EPYC, Intel Xeon).", "HSE06 single point in our DFT code, 4 runs (154 atoms): 610 to 1,066 s each on 16 vCPUs (AMD EPYC, Intel Xeon)."]}